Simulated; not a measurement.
{"formula": "Sr4Ir6O19", "space_group": "I23", "property": "Bader charges", "method": {"name": "r²SCAN, with Bader's analysis of the density", "program": "our DFT code", "known_error": "In our tests on over 100 crystals, our DFT code's and VASP's mean charges of an element differed by 0.01 e in the median, and by about 0.3 e at most, in perchlorates, where our DFT code's match a calculation with all the electrons."}, "notes": ["Sites are numbered by element in the order of the structure's list, and are given only where an element's atoms differ by 0.05 e or more.", "A Bader charge is not an oxidation state: in a salt it's usually smaller, and in an alloy it also counts how the atoms share the space.", "Our own script averages the atoms' charges, and gives any maximum of the density on a bond between two like atoms of a non-metal or metalloid to those atoms.", "Electrons between the atoms, as in an electride, count as an atom's unless the density has a maximum there.", "The values leave out spin–orbit coupling.", "The remaining notes are on the crystal's structure and ground state.", "Without a U, r²SCAN can turn an insulating oxide or halide with moments into a metal.", "The magnetic orders were compared without spin–orbit coupling, which is strong on Ir, and can change which is lowest.", "r²SCAN can give a metal moments that are too large, or that the real one lacks, and can choose the wrong order."], "caution": "The crystal's structure or ground state is in some doubt; see the notes after the results.", "values": {"mean_charges_e": {"Sr": 1.67, "Ir": 2.07, "O": -1.01}, "charges_of_unlike_sites_e": {"O1": -1.48, "O2": -1.0, "O3": -0.97}, "mean_basin_volumes_Å3": {"Sr": 18.1, "Ir": 11.0, "O": 13.5}}, "structure": {"cell": {"a": 9.273}, "sites": [["Sr", "8c", 0.1488, 0.1488, 0.1488], ["Ir", "12e", 0.1613, 0.5, 0], ["O", "2a", 0, 0, 0], ["O", "12d", 0.3595, 0, 0], ["O", "24f", -0.0039, 0.2918, 0.3397]], "relaxed_in": "r²SCAN", "starting_structure": "a calculated one from the Alexandria database"}, "ground_state": {"method": "r²SCAN", "program": "our DFT code", "energy_above_hull_meV_per_atom": 0, "magnetic_order": "antiferromagnetic"}, "notes_on_the_results": {"notes": ["The remaining notes are on the crystal's structure and ground state.", "Spin–orbit coupling takes the ground state's density of states at the Fermi level from 0.20 to 0.41 per eV per atom.", "By the formula's charges, its Ir has four 5d electrons, and in an octahedron spin–orbit coupling usually leaves such an ion with no moment (J = 0). So the real crystal may well have no moments on Ir, and no order of them. In our tests K₂OsBr₆ and Ba₂YIrO₆ kept their moments even with the coupling, though both are really non-magnetic (Warzanowski et al., doi:10.1103/PhysRevB.108.125120, 2023; and Hammerath et al., arXiv:1707.06027, 2017)."]}, "run_times": {"this_property": ["Our DFT code, r²SCAN single point with Bader charges (58 atoms, 108 k-points, spin-polarised): 84 s on 16 vCPUs (AMD EPYC)."]}}